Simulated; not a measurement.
{"series": "Loss of OEt from MCp(OEt)3 as a radical, in the gas", "what_changes": "the central atom, M", "about": "These values are gathered from the members' own records, and the series may have further members that aren't given here. A pair of members is compared in the methods that have both. The methods disagree on it if two put it in opposite orders, each by more than any stated margin, and it's otherwise too close to tell if one is within that margin. Signs are counted likewise. A percentage is null where the mean size is within the margin. Agreement between methods doesn't show that they're right.", "quantities": [{"quantity": "the reaction's enthalpy at 298 K, in kJ/mol", "methods_and_checks": ["Single points, in Gaussian bases, on PBE0-D3(BJ) structures, with shared vibrational and spin–orbit terms. CCSD(T) is in a triple-zeta basis, with MP2's correction to quadruple zeta. A member may never have been made. The check that follows covers only the members that are marked as within it. On 30 measured transition metals' bond enthalpies (nearly all to F, Cl or methyl, and none of them to Zr or Hf), ωB97M-V is off by a mean of 18 kJ/mol (4.8%), and passes the marks that were set beforehand."], "members": [{"member": "TiCp(OEt)3", "note": "ωB97M-V's reaction energy is 37 kJ/mol below CCSD(T)'s 383 (both electronic), so the main value is unsure.", "ωB97M-V": 330.8, "PBE0-D3(BJ)": 330.9, "r²SCAN-D4": 355.7, "ωB97M(2)": 359.4, "CCSD(T)": 367.9}, {"member": "ZrCp(OEt)3", "ωB97M-V": 441.0, "PBE0-D3(BJ)": 424.0, "r²SCAN-D4": 423.4, "ωB97M(2)": 447.1, "CCSD(T)": 451.1}, {"member": "HfCp(OEt)3", "ωB97M-V": 465.0, "PBE0-D3(BJ)": 444.4, "r²SCAN-D4": 443.9, "ωB97M(2)": 470.1, "CCSD(T)": 479.1}], "agreement": {"margin": 4.0, "all methods": {"on_each_member's_sign": {"agree": 3, "disagree": 0}, "on_each_pair's_order": {"agree": 3, "disagree": 0}}, "PBE0-D3(BJ) against ωB97M-V": {"on_each_member's_sign": {"agree": 3, "disagree": 0}, "on_each_pair's_order": {"agree": 3, "disagree": 0}, "mean_difference": -12.5, "mean_absolute_difference_as_percent_of_the_mean_size": 3.0, "mean_absolute_difference_in_changes_between_members_as_percent_of_their_mean_size": 15.4}, "r²SCAN-D4 against ωB97M-V": {"on_each_member's_sign": {"agree": 3, "disagree": 0}, "on_each_pair's_order": {"agree": 3, "disagree": 0}, "mean_difference": -4.6, "mean_absolute_difference_as_percent_of_the_mean_size": 5.1, "mean_absolute_difference_in_changes_between_members_as_percent_of_their_mean_size": 34.3}, "ωB97M(2) against ωB97M-V": {"on_each_member's_sign": {"agree": 3, "disagree": 0}, "on_each_pair's_order": {"agree": 3, "disagree": 0}, "mean_difference": 13.3, "mean_absolute_difference_as_percent_of_the_mean_size": 3.2, "mean_absolute_difference_in_changes_between_members_as_percent_of_their_mean_size": 17.5}, "CCSD(T) against ωB97M-V": {"on_each_member's_sign": {"agree": 3, "disagree": 0}, "on_each_pair's_order": {"agree": 3, "disagree": 0}, "mean_difference": 20.4, "mean_absolute_difference_as_percent_of_the_mean_size": 5.0, "mean_absolute_difference_in_changes_between_members_as_percent_of_their_mean_size": 20.1}}}, {"quantity": "the length of the bond that breaks, in Å", "methods_and_checks": ["Relaxed in PBE0-D3(BJ), in the DFT code. On 33 measured gas-phase bond lengths, PBE0-D3(BJ) is off by a mean of 0.009 Å (0.5%), and passes the marks that were set beforehand."], "members": [{"member": "TiCp(OEt)3", "PBE0-D3(BJ)": 1.808}, {"member": "ZrCp(OEt)3", "PBE0-D3(BJ)": 1.937}, {"member": "HfCp(OEt)3", "PBE0-D3(BJ)": 1.928}]}]}